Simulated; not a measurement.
{"formula": "Na3AlF6", "space_group": "P2_1/c", "property": "the electronic and static permittivities, Born charges and optical vibrations at Γ", "method": {"name": "the dielectric response, starting from the crystal as relaxed in r²SCAN", "program": "our DFT code", "run_in": "r²SCAN", "as_run": ["Our DFT code calculated the response to a field and the vibrations at Γ by perturbation theory in r²SCAN, for the relaxed crystal."], "by_quantity": ["birefringence: r²SCAN, of the electrons alone, at long wavelengths; in size", "refractive index: r²SCAN, of the electrons alone, at long wavelengths"], "in_general": "Perturbation theory gives the electronic permittivity and, except in most magnets, the Born charges. Where it can't take the ground state's functional, another stands in. Harmonic vibrations give the ions' part. Against measurements, r²SCAN's electronic permittivity was typically 5% off (HSE06's 2%), at worst 31% high or 66% low, and the top frequency 3%. Across 120 crystals, r²SCAN's static permittivity was typically 4% off below 20, and 21% above. Our DFT code gives the electrons' response and force constants. A repeat uses VASP. Our own scripts take slopes where runs give only forces or Berry phases, impose symmetry and sum rules, find the modes, and apply Gonze and Lee's formulas."}, "notes": ["Our DFT code calculated the response to a field and the vibrations at Γ by perturbation theory in r²SCAN, for the relaxed crystal."], "values": {"electronic_permittivity": 1.84, "static_permittivity": 6.1, "refractive_index": 1.356, "birefringence": 0.001, "lowest_optical_vibration_at_Γ_in_cm⁻¹": 88, "highest_vibration_at_Γ_without_the_longitudinal_shift_in_cm⁻¹": 627, "highest_vibration_at_Γ_with_the_longitudinal_shift_in_cm⁻¹": 683}, "structure": {"cell": {"a": 5.354, "b": 5.585, "c": 9.361, "beta": 124.57}, "sites": [["Na", "2a", 0, 0, 0], ["Na", "4e", 0.2289, 0.0582, 0.7467], ["Al", "2d", 0.5, 0, 0.5], ["F", "4e", 0.1767, 0.1749, 0.4512], ["F", "4e", 0.2687, 0.7307, 0.4333], ["F", "4e", 0.3897, 0.0478, 0.2799]], "relaxed_in": "r²SCAN", "starting_structure": "a measured one from the Crystallography Open Database"}, "notes_on_the_results": {"notes": ["Electronic permittivity ε∞, with the ions held: 1.84 along b, and from 1.84 to 1.84 in the plane of a and c, with a mean of 1.84. Well below the gap and above the vibrations, the mean gives a refractive index of 1.356, and the birefringence is 0.001.", "Born charges in e, as means over directions: Na1 +1.04, Na2 +1.06, Al +2.70, F1 −0.98 (principal values −1.22, −0.87 and −0.84), F2 −0.98 (principal values −1.26, −0.86 and −0.83), F3 −0.97 (principal values −1.23, −0.87 and −0.82).", "Static permittivity, with the ions free and the cell held: 5.08 along b, and from 5.11 to 8.01 in the plane of a and c, with a mean of 6.07. Of the 4.23 that the ions add to the mean, 1.03 comes from the vibration at 94 cm⁻¹ (kinetic energy 65% F, 23% Na and 13% Al) and 0.54 from that at 179 cm⁻¹ (50% F and 48% Na). The polar vibrations' mean frequency, weighted by what each adds and taken over inverse squares, is 148 cm⁻¹.", "Optical vibrations at Γ, without the longitudinal shift, run from 88 to 627 cm⁻¹, and number 57. The lowest one's kinetic energy is 59% F, 27% Na and 14% Al, and the highest one's 64% Al and 36% F. With the field that a long polar wave brings, the highest frequency in any direction is 683 cm⁻¹."]}, "run_times": {"this_calculation": ["Our DFT code, r²SCAN DFPT Γ-point phonons, permittivity and Born charges with their ground state (20 atoms, 36 k-points): 3.0 min on 16 vCPUs (AMD EPYC)."]}}